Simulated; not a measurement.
{"formula": "Ca2VWO6", "space_group": "I4/m", "property": "orbital make-up of the electronic states", "method": {"name": "r²SCAN+U (U = 1 eV on V and 3 eV on W), with Löwdin's projections of the states", "program": "our DFT code", "known_error": "In our tests on eleven compounds of Cr to Ni, VASP's U, which acts on other orbitals than our DFT code's, gave the d states 1 to 9 points more of the valence edge, in one made the lowest empty state another band's, and moved the d states' centre up by up to 0.4 eV and the anion's p down by up to 0.6 in the five where those were compared, while another choice of orbitals often changes a share by 10 to 60% of itself."}, "notes": ["Our DFT code projects the states on free atoms' orbitals, made orthogonal by Löwdin's method, and our own script averages over energy, so counts and shares are approximate.", "A shell's centre is the mean energy of the middle 80% of its filled states, over all its element's atoms, and its marks are the means around their 10% and 90% points. Its count includes its share of the bonds, so a formally empty shell has one too.", "What a shell has below the lowest energy that is counted, as in the 2s bands of N, O and F, is left out, so its count can be short.", "Energies are from the valence-band top, and states are counted down to −12 eV. A shell may have gaps between its marks, so its centre is a mean and needn't be a level. Weight in a distant band can pull a mark far out, and the centre too.", "The U lowers the filled states of the shell that it acts on and raises the empty ones, so these figures depend on its size.", "The shares of the highest filled and the lowest empty state are means over any states that are degenerate with them. Those within 0.3 eV can differ, since a flatter band nearby can outweigh that state.", "The rest of the states lies in shells that aren't named, such as most elements' outer s, or in no orbital, as between the atoms. Most metals' empty p shells aren't projected on, so their neighbours' counts and shares take in part of that weight.", "The empty d shell of Ca is projected on for the shares, and not for the counts.", "The d shell of Ca is wide enough to take in part of the neighbours' states, so its weight in the filled states can be too high.", "These states are calculated without spin–orbit coupling, which would split W 5d.", "The remaining notes are on the crystal's structure and ground state.", "The gap in r²SCAN+U may be too narrow, but a U on Mo or W can also open a gap in a crystal that is really a metal.", "The magnetic orders were compared without spin–orbit coupling, which is strong on W, and can change which is lowest.", "r²SCAN+U can choose the wrong magnetic order, or give one to a crystal that really has none."], "caution": "The crystal's structure or ground state is in some doubt; see the notes after the results.", "values": {"filled_shells": {"V 3d": {"electrons_per_atom": 3.1, "centre_eV": -2.83, "lower_mark_eV": -6.6, "upper_mark_eV": -0.3}, "W 5d": {"electrons_per_atom": 3.3, "centre_eV": -5.6, "lower_mark_eV": -7.3, "upper_mark_eV": -0.3}, "O 2p": {"electrons_per_atom": 5.1, "centre_eV": -4.71, "lower_mark_eV": -6.9, "upper_mark_eV": -2.9}}, "shares_within_0.3_eV_of_the_valence_band_top_percent": {"W 5d": 35, "O 2p": 35, "V 3d": 26, "Ca 3d": 2, "the rest": 2}, "shares_within_0.3_eV_of_the_conduction_band_bottom_percent": {"V 3d": 74, "O 2p": 15, "W 5d": 8, "Ca 3d": 2, "the rest": 2}, "shares_of_the_highest_filled_state_percent": {"W 5d": 52, "O 2p": 41, "Ca 3d": 3, "the rest": 4}, "shares_of_the_lowest_empty_state_percent": {"V 3d": 79, "O 2p": 14, "W 5d": 5, "Ca 3d": 1, "the rest": 1}}, "structure": {"cell": {"a": 5.451, "c": 7.818}, "sites": [["Ca", "4d", 0, 0.5, 0.25], ["V", "2a", 0, 0, 0], ["W", "2b", 0, 0, 0.5], ["O", "4e", 0, 0, 0.2572], ["O", "8h", 0.1869, 0.3097, 0]], "relaxed_in": "r²SCAN+U (U = 1 eV on V and 3 eV on W)", "starting_structure": "a calculated one from the Open Quantum Materials Database"}, "ground_state": {"method": "r²SCAN+U", "program": "our DFT code", "energy_above_hull_meV_per_atom": 37, "magnetic_order": "antiferromagnetic"}, "notes_on_the_results": {"notes": ["The remaining notes are on the crystal's structure and ground state.", "Another structure of this formula, one from the Materials Project in space group P2_1/c, lies 34 meV per atom below the crystal.", "The lowest calculated mixture of competing phases rests on the fitted energy of W, with which that metal's compounds are usually off by 0.1 eV for each of its atoms, and seldom by over 0.3. Alloys and other metal-rich compounds of W are left out in r²SCAN+U, and one of them might lower the mixture.", "The electrons with a U may settle in several states, and this is the lowest that a search found in this cell."]}, "run_times": {"this_property": ["Our DFT code, r²SCAN+U single point with density of states, 2 runs (20 atoms, 100 k-points, 700-point k-mesh for the density of states, spin-polarised): 69 to 86 s each on 16 vCPUs (AMD EPYC).", "Of these, the runs added for the analysis of the shells (methods run: r²SCAN+U) used 23 vCPU-minutes.", "Of these, the runs added for the analysis of the band edges (methods run: r²SCAN+U) used 18 vCPU-minutes.", "A calculation may also rest on runs that weren't added for it."]}}